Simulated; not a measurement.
{"formula": "La4Sn5Si2", "space_group": "P2/m", "property": "Bader charges", "method": {"name": "r²SCAN, with Bader's analysis of the density", "program": "our DFT code", "known_error": "In our tests on over 100 crystals, our DFT code's and VASP's mean charges of an element differed by 0.01 e in the median, and by about 0.3 e at most, in perchlorates, where our DFT code's match a calculation with all the electrons."}, "notes": ["Sites are numbered by element in the order of the structure's list, and are given only where an element's atoms differ by 0.05 e or more.", "A Bader charge is not an oxidation state: in a salt it's usually smaller, and in an alloy it also counts how the atoms share the space.", "Our own script averages the atoms' charges, and gives any maximum of the density on a bond between two like atoms of a non-metal or metalloid to those atoms.", "Electrons between the atoms, as in an electride, count as an atom's unless the density has a maximum there.", "The values leave out spin–orbit coupling."], "structure": {"cell": {"a": 7.585, "b": 4.57, "c": 8.931, "beta": 93.38}, "sites": [["La", "2m", 0.2638, 0, 0.6023], ["La", "2m", 0.2799, 0, 0.1395], ["Sn", "1b", 0, 0.5, 0], ["Sn", "2n", 0.0611, 0.5, 0.344], ["Sn", "2n", 0.3695, 0.5, 0.868], ["Si", "2n", 0.4185, 0.5, 0.382]], "relaxed_in": "r²SCAN", "starting_structure": "a calculated one from the Alexandria database"}, "values": {"mean_charges_e": {"La": 1.4, "Sn": -0.72, "Si": -0.98}, "charges_of_unlike_sites_e": {"Sn1": -0.65, "Sn2": -0.71, "Sn3": -0.77}, "mean_basin_volumes_Å3": {"La": 24.5, "Sn": 32.3, "Si": 24.8}}, "ground_state": {"method": "r²SCAN", "program": "our DFT code", "energy_above_hull_meV_per_atom": 27, "magnetic_order": "none"}, "run_times": {"this_property": ["Our DFT code, r²SCAN single point with Bader charges (11 atoms, 280 k-points): 18 s on 16 vCPUs (AMD EPYC)."]}}